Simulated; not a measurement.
{"conductor": "Pt2Al3 (space group P-3m1)", "space_group": "P-3m1 (164)", "shape": "a free-standing wire along [10-10]", "atoms_in_the_bare_cut's_repeat": "Al4Pt3", "nominal_diameter_nm_at_r²SCAN's_lattice": 0.44, "series": ["The wires of Pt2Al3 (space group P-3m1) along [10-10]"], "about": "The ballistic conductance counts the channels that are open along the current, with the atoms at rest. It's the most that this perfect periodic structure could pass, with ideal contacts, and isn't a resistivity: a real line conducts far less once it's longer than a mean free path, and roughness can scatter its surface's states most.", "method": "Plane-wave PAW DFT in VASP, in r²SCAN, PBEsol, RPBE and PBEsol+SOC, at 450 eV, with the datasets Al and Pt, about 11 Å of vacuum and no dipole correction. The structure is r²SCAN's, and in PBEsol and RPBE it's scaled evenly to that method's own bulk volume, without being relaxed again. PBEsol+SOC adds spin–orbit coupling to PBEsol's converged potential, without further self-consistency. The self-consistent run, which gives the work function, has a Gaussian smearing of 0.06 eV, and k-points that span 60 Å or more. In its fixed potential we took the bands and their slopes at 36 k-points in r²SCAN, on a mesh that is 10 times as fine near the Fermi level. Our own script then continued each level linearly across its cell of that mesh, found the chemical potential at 300 K, and averaged the number of open channels over the electrons' energies. The bulk's values are calculated likewise, along the same direction. The nominal diameter and cross-section are those of a cylinder that holds the conductor's atoms at the bulk's mean volume for an atom. The excess energy is at 0 K, over as much of the bulk crystal as its atoms make, with the rest as Pt metal. That is a lower bound, as the conductor may form a richer compound before it can stand beside that element. 1 fΩ m² is 10⁻¹⁵ Ω m², and one quantum is 77.5 µS.", "structure_found_by": "Of the round cuts of about this diameter through the crystal, we took the one that breaks the fewest bonds for its girth and keeps near the formula, by a count of bonds and not by DFT. It keeps r²SCAN's bulk lattice along its axis, in the shortest repeat. PBEsol relaxed all its atoms, both as cut and from a shaken start with no symmetry. The shaken one ended no lower, to within 4 meV, so r²SCAN then relaxed the other. Longer repeats and other packings weren't searched, so it needn't be the lowest form, and a real wire might reconstruct or break up. r²SCAN's relaxation has 0.1 eV of smearing, and k-points that span 80 Å or more. With those it also tried a start with parallel moments and one with mixed signs. No moment of 0.1 μB stayed that lowers the cell by 3 meV, so the final runs start with no spin. r²SCAN was also searched again with its final run's settings, from parallel and mixed moments, and the lowest settled state is taken if it's over 3 meV lower, in that method alone and with no further relaxation.", "tests": "Our sums gave free electrons' exact conductance within 1% in one, two and three dimensions, but they can miscount at a node or a small gap, usually upwards, unless the mesh there is very fine. Several metals' bulk conductances are within about 1% of those that a second code, our DFT code, gave by another method, and CoSi's and CuAl2's within 3%. A finer mesh moved most tested bulks' by at most about 1%. In six wires, of Cu, Ru, Mo, NiAl, CoSi and NbAs, a cutoff of 600 eV, 5 Å more vacuum or denser k-points in the self-consistent run moved r²SCAN's conductance by at most 1.3%, its excess energy by 0.2% and its work function by 0.09 eV (2%). Two other settings matter more. ", "lab_check": "The conductance hasn't been checked against measurements. The work functions missed our check, on 24 clean faces of ten elements, in films of 1.5 nm or more, against Derry, Kern and Worth's recommended values (as arXiv:1902.07811 quotes them). On average r²SCAN's were 0.28 eV (5.9%) off, PBEsol's 0.20 eV (4.2%) and RPBE's 0.41 eV (8.7%), mostly too low, where our mark was 5%. Their changes between faces were 38 to 43% off, against a mark of 35%, though about 89% had the right sign.", "doubts": ["Some of these results are doubtful; see the notes after them."], "results": {"r²SCAN": {"ballistic_conductance_along": {"[10-10]": {"in_quanta_of_2e2_over_h": 0.201, "per_area_of_the_cross_section_per_fOhm_m2": 0.102, "the_bulk's_per_fOhm_m2": 0.483, "over_the_bulk's": 0.211, "quanta_with_the_chemical_potential_shifted_by_eV": {"-0.2": 0.996, "-0.1": 0.89, "+0.1": 0.731, "+0.2": 0.995}, "conductivity_over_the_bulk's_if_all_states_had_one_lifetime": 0.093}}, "gap_eV": 0.12, "density_of_states_at_the_chemical_potential_per_eV_and_atom_of_the_conductor": 0.107, "the_bulk's_density_of_states": 0.167, "work_function_eV": 3.94, "excess_energy_eV_per_atom": 1.501, "excess_energy_per_nominal_surface_J_m2": 1.67}, "PBEsol": {"lengths_scaled_by": 0.9989, "ballistic_conductance_along": {"[10-10]": {"in_quanta_of_2e2_over_h": 0.282, "per_area_of_the_cross_section_per_fOhm_m2": 0.143, "the_bulk's_per_fOhm_m2": 0.486, "over_the_bulk's": 0.295, "quanta_with_the_chemical_potential_shifted_by_eV": {"-0.2": 0.997, "-0.1": 0.924, "+0.1": 0.802, "+0.2": 1.0}, "conductivity_over_the_bulk's_if_all_states_had_one_lifetime": 0.134}}, "gap_eV": 0.1, "density_of_states_at_the_chemical_potential_per_eV_and_atom_of_the_conductor": 0.153, "the_bulk's_density_of_states": 0.176, "work_function_eV": 3.97, "excess_energy_eV_per_atom": 1.557, "excess_energy_per_nominal_surface_J_m2": 1.73}, "RPBE": {"lengths_scaled_by": 1.0132, "ballistic_conductance_along": {"[10-10]": {"in_quanta_of_2e2_over_h": 0.044, "per_area_of_the_cross_section_per_fOhm_m2": 0.0217, "the_bulk's_per_fOhm_m2": 0.476, "over_the_bulk's": 0.0456, "quanta_with_the_chemical_potential_shifted_by_eV": {"-0.2": 0.985, "-0.1": 0.615, "+0.1": 0.356, "+0.2": 0.975}, "conductivity_over_the_bulk's_if_all_states_had_one_lifetime": 0.02}}, "gap_eV": 0.2, "density_of_states_at_the_chemical_potential_per_eV_and_atom_of_the_conductor": 0.0255, "the_bulk's_density_of_states": 0.181, "work_function_eV": 3.85, "excess_energy_eV_per_atom": 1.174, "excess_energy_per_nominal_surface_J_m2": 1.27}, "PBEsol+SOC": {"lengths_scaled_by": 0.9989, "ballistic_conductance_along": {"[10-10]": {"in_quanta_of_2e2_over_h": 0.0679, "per_area_of_the_cross_section_per_fOhm_m2": 0.0345, "the_bulk's_per_fOhm_m2": 0.474, "over_the_bulk's": 0.0727, "quanta_with_the_chemical_potential_shifted_by_eV": {"-0.2": 0.99, "-0.1": 0.709, "+0.1": 0.491, "+0.2": 0.982}, "conductivity_over_the_bulk's_if_all_states_had_one_lifetime": 0.0289}}, "gap_eV": 0.18, "density_of_states_at_the_chemical_potential_per_eV_and_atom_of_the_conductor": 0.0438, "the_bulk's_density_of_states": 0.178}}, "agreement_on_the_conductance_per_area": {"[10-10]": {"range_across_methods_as_percent_of_their_mean": 161, "it_is": "below the bulk's in every method"}}, "inside_the_wire": {"about": "In r²SCAN.", "a_bond_joins_atoms_of_the_ideal_cut_within_A": 3.09, "percent_of_the_bulk's_bonds_lost": 57, "mean_change_in_a_bond's_length_percent": -2.9, "widest_distance_across_between_nuclei_A": 3.4, "percent_of_atoms_that_lost_a_bond": 100}, "structure_in_r²SCAN": {"repeat_A": [[7.289, 0.0, 0.0]], "currents'_directions": {"[10-10]": [1.0, 0.0, 0.0]}, "atoms_A": [["Pt", 4.978, 3.306, 5.998], ["Al", 0.172, 3.018, 5.741], ["Al", 2.883, 2.811, 7.274], ["Pt", 2.288, 2.229, 5.04], ["Pt", 1.291, 4.688, 7.22], ["Al", 2.885, 4.516, 5.35], ["Al", 6.155, 4.808, 7.329]]}, "notes_on_the_results": {"doubts": ["An atom moved by 0.9 Å from the ideal cut, so this has partly rebuilt itself, and may no longer have the named faces or the crystal's packing.", "In r²SCAN, PBEsol, RPBE and PBEsol+SOC it has a gap, so only thermal carriers conduct, and their number is very unsure, as these functionals usually underestimate gaps. The work function is then counted from within that gap."]}, "run_times": ["r²SCAN relaxation of a bulk crystal, in VASP, 4 runs (1 to 5 atoms): 14 to 203 s each on 16 vCPUs (AMD EPYC, Intel Xeon).", "r²SCAN bands of a bulk crystal, in VASP (5 atoms): 246 s on 32 vCPUs (AMD EPYC).", "PBEsol relaxation of a bulk crystal, in VASP, 4 runs (1 to 5 atoms): 8 to 69 s each on 16 vCPUs (AMD EPYC).", "PBEsol bands of a bulk crystal, in VASP (5 atoms): 150 s on 32 vCPUs (Intel Xeon).", "RPBE relaxation of a bulk crystal, in VASP, 4 runs (1 to 5 atoms): 6 to 86 s each on 16 vCPUs (AMD EPYC).", "RPBE bands of a bulk crystal, in VASP (5 atoms): 104 s on 32 vCPUs (AMD EPYC).", "PBEsol bands with spin–orbit coupling of a bulk crystal, in VASP (5 atoms): 819 s on 32 vCPUs (AMD EPYC).", "PBEsol relaxation of a wire, in VASP, 2 runs (7 atoms): 214 to 300 s each on 16 vCPUs (AMD EPYC, Intel Xeon).", "r²SCAN relaxation of a wire, in VASP (7 atoms): 240 s on 16 vCPUs (AMD EPYC).", "r²SCAN single point of a wire, in VASP, 4 runs (7 atoms): 177 to 241 s each on 16 vCPUs (AMD EPYC, Intel Xeon).", "r²SCAN bands of a wire, in VASP (7 atoms): 393 s on 16 vCPUs (Intel Xeon).", "r²SCAN single point of a bulk crystal, in VASP, 2 runs (1 to 5 atoms): 14 to 297 s each on 16 vCPUs (AMD EPYC).", "PBEsol bands of a wire, in VASP (7 atoms): 189 s on 16 vCPUs (Intel Xeon).", "PBEsol single point of a bulk crystal, in VASP, 2 runs (1 to 5 atoms): 10 to 173 s each on 16 vCPUs (AMD EPYC, Intel Xeon).", "RPBE bands of a wire, in VASP (7 atoms): 166 s on 16 vCPUs (AMD EPYC).", "RPBE single point of a bulk crystal, in VASP, 2 runs (1 to 5 atoms): 28 to 152 s each on 16 vCPUs (AMD EPYC).", "PBEsol bands with spin–orbit coupling of a wire, in VASP (7 atoms): 577 s on 16 vCPUs (AMD EPYC)."]}